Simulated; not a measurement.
{"formula": "Li2(OH)I", "space_group": "Pnma", "property": "refractive index and optical absorption", "method": {"name": "r²SCAN with spin–orbit coupling, by independent particles, with the shift that would give HSE06's gap without the coupling, and without excitons, local fields or phonons", "program": "dft", "known_error": "In our tests it missed 15 measured gaps of compounds of Tl, Pb or Bi by 0.4 eV on average, mostly too low, and eight refractive indices were 4% too high."}, "notes": ["Each transition is smeared by 0.1 eV, which limits how well an onset is placed.", "The remaining notes are on the crystal's structure and ground state.", "The gap in r²SCAN is typically 20 to 30% too narrow, by our tests.", "With spin–orbit coupling a gap in r²SCAN is usually too narrow, so it needn't be nearer the real one than the gap without."], "caution": "The crystal's structure or ground state is in some doubt; see the notes after the results.", "values": {"refractive_index_at_long_wavelengths": 1.68, "electronic_permittivity": 2.81, "refractive_index_at_589_nm": 1.71, "refractive_index_at_589_nm_by_polarisation": {"along a": 1.7, "along b": 1.69, "along c": 1.74}, "birefringence_at_long_wavelengths": 0.05, "birefringence_at_589_nm": 0.053, "abbe_number": 31, "onset_of_direct_absorption_at_1_per_μm_eV": 5.24, "onset_above_band_gap_eV": 0.04, "onset_of_direct_absorption_at_10_per_μm_eV": 6.04, "direct_absorption_at_589_nm_per_μm": 0, "efficiency_of_an_ideal_solar_cell_0.5_μm_thick_by_direct_absorption_percent": 0.0}, "structure": {"cell": {"a": 10.335, "b": 5.556, "c": 6.664}, "sites": [["Li", "8d", 0.1095, 0.0004, 0.061], ["O", "4c", 0.4804, 0.25, 0.4177], ["H", "4c", 0.4499, 0.25, 0.2804], ["I", "4c", 0.3258, 0.25, 0.9154]], "relaxed_in": "r²SCAN", "starting_structure": "a calculated one from the Materials Project"}, "ground_state": {"method": "r²SCAN", "program": "dft", "energy_above_hull_meV_per_atom": 0, "magnetic_order": "none"}, "notes_on_the_results": {"notes": ["Every transition is moved up by 0.48 eV, which without the coupling would make the least direct gap 5.49 eV, as in HSE06. The coupling narrows r²SCAN's least direct gap by 0.27 eV, to 4.74 eV, which the shift makes 5.22 eV. It narrows r²SCAN's band gap by 0.24 eV, and the same change turns the 5.45 eV in HSE06 into 5.21 eV.", "The polarisations' onsets lie close together: their spread, from where one reaches 1 per μm to where all do, is 0.05 eV.", "Up to 12 eV, the mean ε₂, smoothed, has a peak of 5.6 at 8.4 eV.", "Without the coupling, by the same functional and shift, absorption would reach 1 per μm at 5.50 eV, which is 0.05 eV above its band gap of 5.45 eV; the index at 589 nm would be 1.71; the Abbe number would be 31.2; a film's efficiency would be 0.0%.", "The onsets share the error of HSE06's gap. In our tests on crystals other than halides to which it gave 4 to 6 eV, HSE06 missed 14 measured band gaps by 0.4 eV on average, nearly always too narrow, and 28 edges of absorption by as much, either way.", "The remaining notes are on the crystal's structure and ground state.", "The competing phase LiI in space group P6_3mc has its ions in tetrahedra, and isn't the usual form, which is rock salt."]}, "run_times": {"this_property": ["r²SCAN single point (20 atoms, 24 k-points): 11 s on 4 vCPUs (AMD EPYC).", "HSE06 single point with band energies (20 atoms, 18 k-points, bands at 7 k-points): 25 s on 16 vCPUs (AMD EPYC).", "r²SCAN+SOC single point with band energies (20 atoms, 24 k-points, with a search for the band edges over many further k-points): 13 s on 16 vCPUs (AMD EPYC).", "r²SCAN+SOC single point with independent-particle optics (20 atoms, 64 k-points, 1,728-point k-mesh for the optics, 150 empty bands): 28 min on 32 vCPUs (AMD EPYC).", "r²SCAN single point with independent-particle optics (20 atoms, 64 k-points, 1,728-point k-mesh for the optics, 75 empty bands): 2.5 min on 16 vCPUs (AMD EPYC).", "r²SCAN single point with independent-particle optics (20 atoms, 48 k-points, 75 empty bands): 5.8 min on 4 vCPUs (AMD EPYC).", "Together these used 16 vCPU-hours."]}}